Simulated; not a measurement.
{"formula": "Na17Ba14CaN6", "space_group": "P-1", "property": "relaxed structure and formation energy", "method": {"name": "r²SCAN", "program": "dft", "known_error": "On alloys and other crystals with few anions or none in our tests, it missed measured formation enthalpies by 0.05 eV per atom and volumes by 1.5% on average. Its competing phases and elements may have used any of our builds. Put on one zero, their energies agreed within 0.13 meV per atom in nine of ten, but about one magnetic run in fifty ended in another state."}, "notes": ["A learned potential took the relaxation's first steps, and DFT finished it. No distortion of lower symmetry was looked for, except any that an order of spins or orbitals brings, so the crystal may be unstable against one.", "The hull is built from a list of measured and predicted phases of these elements, in the same method. Most of those were relaxed by a learned potential and then loosely by DFT, which in a few left the potential's cell as it was.", "The states at the Fermi level are averaged over about 0.1 eV.", "A label such as Na1 counts that element's sites, in the structure's order.", "The formation energy is relative to bcc Na, bcc Ba, fcc Ca and N₂ molecules.", "Our list of phases has no other structure of this formula, so none was compared."], "caution": "Some of these results are doubtful; see the notes after them.", "values": {"formation_energy_eV_per_atom": -0.332, "energy_above_hull_meV_per_atom": 0, "cohesive_energy_eV_per_atom": 2.38, "band_gap_eV": 0.0, "states_at_fermi_level_per_eV_per_atom": 0.4, "unenhanced_sommerfeld_coefficient_mJ_per_K2_per_mol_of_atoms": 0.95, "density_g_per_cm3": 2.58, "volume_Å3_per_atom": 41.32, "magnetic_order": "ferromagnetic", "kind_of_order_is_decided_in_this_method": false, "net_moment_μB_per_formula_unit": 1.3, "dimensions_of_bonding": 3, "is_polar": false, "nearest_neighbours_Å": {"Ba–N": 2.46, "Ca–N": 2.54, "Na–Na": 3.58}, "neighbours": {"Na1": "6 Na (2 at 3.74, 2 at 3.90 and 2 at 4.04 Å) and 6 Ba (2 at 4.30, 2 at 4.34 and 2 at 4.52 Å) [icosahedron]", "Na2, Na8 and Na9": "5 Na at 3.58 to 4.09 Å and 6 Ba at 4.02 to 4.66 Å", "Na3": "6 Na at 3.62 to 3.93 Å and 3 Ba (1 at 4.08, 1 at 4.29 and 1 at 4.30 Å)", "Na4": "8 Na at 3.58 to 4.25 Å and 3 Ba (1 at 4.29, 1 at 4.34 and 1 at 4.49 Å)", "Na5": "8 Na at 3.58 to 4.25 Å and 3 Ba (1 at 4.19, 1 at 4.56 and 1 at 4.64 Å) [1 more Na at 4.44 Å]", "Na6": "6 Na at 3.62 to 3.95 Å and 2 Ba at 4.33 and 4.36 Å", "Na7": "7 Na at 3.66 to 3.91 Å and 5 Ba at 4.34 to 4.55 Å [icosahedron]", "Ba1": "1 N at 2.46 Å, 4 Ba at 4.06 to 4.18 Å and 8 Na at 4.08 to 4.69 Å [1 more Ba at 4.68 Å]", "Ba2": "3 N (1 at 2.72, 1 at 2.73 and 1 at 2.78 Å), 1 Ca at 3.26 Å, 6 Ba at 3.77 to 4.11 Å and 2 Na at 4.02 and 4.55 Å", "Ba3": "3 N (2 at 2.75 and 1 at 2.77 Å), 1 Ca at 3.28 Å, 6 Ba at 3.79 to 4.09 Å and 3 Na (1 at 4.19, 1 at 4.23 and 1 at 4.30 Å)", "Ba4": "1 N at 2.46 Å, 4 Ba at 4.02 to 4.19 Å and 6 Na at 4.06 to 4.55 Å", "Ba5": "3 N (2 at 2.74 and 1 at 2.77 Å), 1 Ca at 3.28 Å, 7 Ba (6 at 3.75 to 4.15 and 1 at 4.65 Å) and 4 Na at 4.38 to 4.63 Å", "Ba6": "3 N (1 at 2.76, 1 at 2.77 and 1 at 2.80 Å), 1 Ca at 3.31 Å, 6 Ba at 3.75 to 4.20 Å and 5 Na at 4.28 to 4.66 Å", "Ba7": "1 N at 2.47 Å, 4 Ba at 4.07 to 4.20 Å and 10 Na at 4.16 to 4.70 Å", "Ca": "6 N (2 at 2.54 and 4 at 2.55 Å) [CaN₆ octahedron]", "N1, N2 and N3": "5 Ba at 2.46 to 2.80 Å and 1 Ca at 2.54 to 2.55 Å [NBa₅Ca octahedron, uneven bonds, angles 75 to 106°]"}, "lowest_mixture_of_other_formulas": [{"formula": "Na14Ba14CaN6", "space_group": "Fm-3m", "share_of_atoms": 0.921, "formation_energy_eV_per_atom": -0.36, "structure_is_from": "the Materials Project"}, {"formula": "Na", "share_of_atoms": 0.079}], "energy_above_that_mixture_meV_per_atom": 0}, "structure": {"cell": {"a": 11.222, "b": 11.984, "c": 13.642, "alpha": 67.08, "beta": 68.48, "gamma": 79.41}, "sites": [["Na", "1a", 0, 0, 0], ["Na", "2i", 0.045, 0.8187, 0.8044], ["Na", "2i", 0.0991, 0.3582, 0.515], ["Na", "2i", 0.1261, 0.893, 0.266], ["Na", "2i", 0.1488, 0.0298, 0.5029], ["Na", "2i", 0.163, 0.6909, 0.5562], ["Na", "2i", 0.2345, 0.0983, 0.7074], ["Na", "2i", 0.3634, 0.4059, 0.6026], ["Na", "2i", 0.4155, 0.9056, 0.3138], ["Ba", "2i", 0.0407, 0.6163, 0.173], ["Ba", "2i", 0.2664, 0.5216, 0.9046], ["Ba", "2i", 0.2804, 0.3129, 0.1943], ["Ba", "2i", 0.3359, 0.1635, 0.9622], ["Ba", "2i", 0.3744, 0.7777, 0.9453], ["Ba", "2i", 0.3909, 0.5712, 0.2297], ["Ba", "2i", 0.4765, 0.7845, 0.6226], ["Ca", "1e", 0.5, 0.5, 0], ["N", "2i", 0.2681, 0.5607, 0.0917], ["N", "2i", 0.4239, 0.3277, 0.9763], ["N", "2i", 0.4876, 0.6414, 0.8077]], "relaxed_in": "r²SCAN", "before_relaxation": {"source": "a calculated one from the Materials Project", "space_group": "P-1", "cell": {"a": 11.174, "b": 12.044, "c": 13.727, "alpha": 66.69, "beta": 67.61, "gamma": 78.8}, "sites": [["Na", "1a", 0, 0, 0], ["Na", "2i", 0.0404, 0.8155, 0.8112], ["Na", "2i", 0.0952, 0.3549, 0.5155], ["Na", "2i", 0.1361, 0.8926, 0.2542], ["Na", "2i", 0.1478, 0.0284, 0.5084], ["Na", "2i", 0.1691, 0.6894, 0.556], ["Na", "2i", 0.2366, 0.0958, 0.709], ["Na", "2i", 0.3694, 0.4011, 0.6054], ["Na", "2i", 0.4129, 0.9138, 0.3132], ["Ba", "2i", 0.0302, 0.6182, 0.1777], ["Ba", "2i", 0.2626, 0.5208, 0.9057], ["Ba", "2i", 0.2764, 0.309, 0.1965], ["Ba", "2i", 0.3419, 0.1625, 0.9566], ["Ba", "2i", 0.3692, 0.7791, 0.9457], ["Ba", "2i", 0.3848, 0.5689, 0.2336], ["Ba", "2i", 0.4763, 0.7887, 0.6193], ["Ca", "1e", 0.5, 0.5, 0], ["N", "2i", 0.2634, 0.5589, 0.0933], ["N", "2i", 0.4264, 0.3271, 0.976], ["N", "2i", 0.4882, 0.642, 0.8069]]}}, "notes_on_the_results": {"notes": ["Through its 1 to 3 N, each Ba shares a face with 0 to 1 Ca, edges with 0 to 3 Ba, and corners with 4 to 6 Ba (Ba–N–Ba 101 to 153°) and 0 to 1 Ca. Through its 6 N, Ca shares faces with 8 Ba, and corners with 6 Ba. That count leaves out Na.", "The relaxed crystal is itself among the listed phases, one from the Materials Project, and the Materials Project or the COD lists a sample in its space group.", "The magnetic order is undecided, since a rougher run with opposed spins, which are slight within the atomic spheres, ended near or below parallel spins and wasn't followed up. DFT often gives a metal weak moments that the real one lacks, so this one's may not be real."]}, "run_times": {"relaxation_and_ground_state": ["The learned potential PET-MAD, first guess at the structure, which DFT may not use (38 atoms): 16 s on 4 vCPUs (AMD EPYC).", "r²SCAN single point, 13 runs: from 32 s (38 atoms, 36 k-points, light settings) to 7.7 min (38 atoms, 36 k-points, spin-polarised, light settings) on 16 vCPUs, summing to 56 min.", "r²SCAN relaxation, 5 runs (38 atoms): from 1.7 min (36 k-points, 5 steps) to 20 min (72 k-points, spin-polarised, 5 steps) on 16 vCPUs (AMD EPYC), summing to 43 min.", "r²SCAN single point with band energies (38 atoms, 72 k-points, bands at 104 k-points, spin-polarised): 14 min on 16 vCPUs (AMD EPYC).", "Together these used 30 vCPU-hours."]}}